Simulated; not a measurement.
{"reaction": "Si(NMe2)3(OtBu) → Si(NMe2)3(OH) + Me2C=CH2", "what": "Loss of an alkene from OtBu in (tert-butoxy)tris(dimethylamino)silane, in the gas", "ligands": {"NMe2": "dimethylamido", "OtBu": "tert-butoxo", "OH": "hydroxo"}, "about": "Each species is calculated as one uncharged molecule in vacuum, in its lowest form found, whatever its form in a real solid, liquid or vapour. Molecules are chosen to fill series, and some have never been made.", "series": ["Loss of an alkene from OtBu in M(NMe2)3(OtBu), in the gas", "Loss of an alkene from X in Si(NMe2)3X, in the gas", "Loss of an alkene from OtBu in Si(OtBu)Z3, in the gas"], "method": {"program": "The DFT code, in Gaussian basis sets, with all electrons and scalar relativity (X2C).", "structures": "Shapes, conformers and spins were searched with the learned potential OrbMol-v2. The lowest few of each spin were then relaxed in PBE0-D3(BJ), which also gave the harmonic vibrations. That used x2c-TZVPPall on C and H, and the energies' basis on other atoms.", "energies": "Single points on those structures, each with a search for lower electronic states, in x2c-TZVPPall (quadruple zeta from K on) with added diffuse functions, and with no counterpoise correction. Open shells are unrestricted, and so is a singlet where that lowers it. Each species has the spin that is lowest in ωB97M-V, which is the main method. ωB97M(2) is a double hybrid.", "CCSD(T)": "On restricted Hartree–Fock orbitals, in x2c-TZVPPall, plus MP2's change on going to x2c-QZVPPall with added diffuse functions. Hf to Hg instead have cc-pwCVTZ-PP and cc-pwCVQZ-PP, with core potentials. The valence is correlated, with any shells just under it, and the rest is frozen. It isn't extrapolated to a complete basis.", "thermal_terms": "An ideal gas at 1 bar, of rigid rotors with PBE0-D3(BJ)'s unscaled harmonic vibrations. The entropy of modes under about 100 cm⁻¹ is damped by Grimme's formula. Only one conformer counts, so entropies and free energies of floppy molecules are rough. All the methods share these terms, and the spin–orbit shift.", "charges_and_bond_orders": "Intrinsic charges and spin populations come from the DFT code's own form of intrinsic atomic orbitals, and bond orders are Wiberg–Mayer indices in similar orbitals.", "spin_orbit_coupling": "Only degenerate radicals' first-order lowering is counted, from their PBE0 orbitals, or for a free atom from the DFT code's built-in PBE atom."}, "check_against_measurements": "This kind of step is unchecked, as the check had no such case. On 16 measured enthalpies of reductive elimination (of H2, CH4, SiH4 or a halogen, mostly from groups 13 and 14), ωB97M-V is off by a mean of 11 kJ/mol (3.7%), and passes the marks that were set beforehand.", "check_of_the_search": "Of 139 random reactions that were searched again, with 2.5 times the effort and other random starts, 0 of 263 species and 2 of 32 saddles came out over 4 kJ/mol lower. The largest fall in a barrier was 41 kJ/mol (13%). The reaction enthalpies moved by a mean of 0.1 kJ/mol (0.04%). That leaves out 1 whose repeat hadn't ended.", "products_less_reactants": {"enthalpy_at_298_K_kJ_per_mol": {"ωB97M-V": 64.7, "PBE0-D3(BJ)": 65.7, "r²SCAN-D4": 62.4, "ωB97M(2)": 63.6, "CCSD(T)": 60.2}, "agreement": "The 5 values agree on its sign. They span 6 kJ/mol, or 9% of ωB97M-V's.", "its_parts_kJ_per_mol": {"ωB97M-V electronic energy": 74.4, "spin–orbit shift": 0.0, "PBE0-D3(BJ) zero-point energy": -12.6, "heating to 298 K": 2.9}, "PBE0-D3(BJ)_entropy_at_298_K_J_per_mol_K": 201, "ωB97M-V_Gibbs_energy_at_1_bar_kJ_per_mol": {"298 K": 5, "500 K": -37, "700 K": -79}, "D3(BJ)_dispersion's_part_of_PBE0's_value_kJ_per_mol": 25.9}, "barrier": {"path": "One step, in the reactant's spin, in which a hydrogen moves from the alkyl group's second carbon to the ligand's donor atom, whose bond to that group breaks. No other mechanism was searched, and one may be faster.", "search": "It's the lowest found in 48 tries with the learned potential OrbMol-v2, refined in PBE0-D3(BJ). Only the potential's own saddle, which lies close by, was followed downhill to both sides.", "check_against_measurements": "This kind of step is unchecked, as the check had no such case. A check on 9 measured activation energies (of β-hydride elimination from alkyls of B, Al and Ga, and of the decay of SiH4, Si2H6 and GeH4) missed its marks, as only 5 gave a saddle in PBE0. With ωB97M-V added for such saddles, 9 of the same cases give one, and ωB97M-V is off by a mean of 10 kJ/mol (6.3%), and most on Si2H6, whose saddle lies under its products. Its changes between like molecules are 83% off, and too few are clear for a verdict.", "from_the_separate_reactants_to_the_saddle_without_tunnelling": {"enthalpy_at_298_K_kJ_per_mol": {"ωB97M-V": 238.5, "PBE0-D3(BJ)": 229.8, "r²SCAN-D4": 213.4, "ωB97M(2)": 240.7, "CCSD(T)": 246.3}, "agreement": "The 5 values agree on its sign. They span 33 kJ/mol, or 14% of ωB97M-V's.", "its_parts_kJ_per_mol": {"ωB97M-V electronic energy": 258.8, "spin–orbit shift": 0.0, "PBE0-D3(BJ) zero-point energy": -22.0, "heating to 298 K": 1.7}, "PBE0-D3(BJ)_entropy_at_298_K_J_per_mol_K": 18, "ωB97M-V_Gibbs_energy_at_1_bar_kJ_per_mol": {"298 K": 233, "500 K": 231, "700 K": 229}, "D3(BJ)_dispersion's_part_of_PBE0's_value_kJ_per_mol": 2.3}, "saddle_in_PBE0-D3(BJ)": {"imaginary_wavenumber_cm⁻¹": 1395, "breaking": [{"bond": "C–H", "length_Å": 1.258, "order": 0.51}, {"bond": "O–C", "length_Å": 2.172, "order": 0.24}], "forming": [{"bond": "O–H", "length_Å": 1.398, "order": 0.26}], "moving_hydrogen's_intrinsic_charge_e": 0.34, "centre's_intrinsic_charge_e": 1.54, "atoms_Å": "Si 0.000 0.000 0.000; C 0.645 -2.711 -0.037; N 0.422 -1.514 0.728; C 0.410 -1.754 2.145; H -0.123 -3.476 0.159; H 0.632 -2.484 -1.103; H 1.616 -3.168 0.206; H 0.239 -0.823 2.685; H 1.365 -2.177 2.490; H -0.373 -2.472 2.437; C 0.248 0.570 -2.711; N 0.823 0.008 -1.519; C 2.246 -0.178 -1.609; H 0.668 1.558 -2.953; H -0.829 0.679 -2.590; H 0.432 -0.079 -3.580; H 2.630 -0.646 -0.701; H 2.787 0.770 -1.753; H 2.507 -0.831 -2.453; C 1.864 1.195 1.678; N 0.520 1.174 1.166; C -0.134 2.451 1.280; H 2.324 0.210 1.592; H 1.878 1.478 2.740; H 2.507 1.913 1.145; H -0.218 2.757 2.333; H -1.136 2.394 0.857; H 0.411 3.251 0.756; C -3.200 -0.028 1.966; C -3.400 -0.555 0.597; C -4.072 0.214 -0.374; C -3.102 -1.984 0.353; O -1.569 0.229 -0.268; H -3.177 1.059 1.975; H -4.058 -0.355 2.568; H -2.293 -0.419 2.422; H -2.882 0.500 -0.665; H -4.575 1.116 -0.044; H -4.515 -0.308 -1.214; H -3.069 -2.207 -0.712; H -3.914 -2.569 0.802; H -2.164 -2.277 0.819"}}, "rates": {"method": "Transition-state theory for this one path, with no tunnelling or recrossing. It's capped where the step or its reverse would outrun the collisions of hard spheres 5 Å across. It's the forward rate alone, in the high-pressure limit, so a small molecule at a reactor's pressure can be far slower, and a surface far faster. The rates aren't checked against measurements, and an error of 10 kJ/mol changes one 8-fold at 300 °C. The methods share their entropies, whose error can be tenfold too, and isn't in the spread.", "200 °C": {"log10_of_the_rate_per_s": {"ωB97M-V": -12.5, "PBE0-D3(BJ)": -11.6, "r²SCAN-D4": -9.7, "ωB97M(2)": -12.8, "CCSD(T)": -13.4}, "spread_across_methods_in_powers_of_ten": 3.6, "in_ωB97M-V": {"set_by": "the saddle", "ΔH_kJ_per_mol": 239, "log10_of_the_prefactor_of_exp(−ΔH/RT)_per_s": 13.9}}, "300 °C": {"log10_of_the_rate_per_s": {"ωB97M-V": -7.9, "PBE0-D3(BJ)": -7.1, "r²SCAN-D4": -5.6, "ωB97M(2)": -8.1, "CCSD(T)": -8.6}, "spread_across_methods_in_powers_of_ten": 3.0, "in_ωB97M-V": {"set_by": "the saddle", "ΔH_kJ_per_mol": 239, "log10_of_the_prefactor_of_exp(−ΔH/RT)_per_s": 13.9}}, "400 °C": {"log10_of_the_rate_per_s": {"ωB97M-V": -4.6, "PBE0-D3(BJ)": -3.9, "r²SCAN-D4": -2.7, "ωB97M(2)": -4.8, "CCSD(T)": -5.2}, "spread_across_methods_in_powers_of_ten": 2.6, "in_ωB97M-V": {"set_by": "the saddle", "ΔH_kJ_per_mol": 239, "log10_of_the_prefactor_of_exp(−ΔH/RT)_per_s": 13.9}}}, "species": [{"species": "Si(NMe2)3(OtBu)", "name": "(tert-butoxy)tris(dimethylamino)silane", "formula": "C10H27N3OSi", "spin": "singlet", "starts_relaxed": {"by the learned potential": 40, "by DFT, until clearly higher": 1}, "in_PBE0-D3(BJ)": {"bonds_to_the_centre": [{"ligand": "NMe2", "count": 3, "distances_Å": {"Si–N": 1.719}, "bond_order": 0.82, "relaxed_force_constant_N_per_m": 418, "ligand's_intrinsic_charge_e": -0.37}, {"ligand": "OtBu", "count": 1, "distances_Å": {"Si–O": 1.639}, "bond_order": 0.76, "relaxed_force_constant_N_per_m": 438, "ligand's_intrinsic_charge_e": -0.44}], "angles_degrees": {"N–Si–N": [105, 110, 114], "N–Si–O": [102, 109, 117]}, "centre's_charge_e": {"intrinsic": 1.55, "Bader": 3.18}, "dipole_moment_D": 0.88, "highest_filled_level_eV": -5.81, "orbital_gap_eV": 5.56, "zero_point_energy_kJ_per_mol": 987.8, "entropy_at_298_K_J_per_mol_K": 613, "strongest_harmonic_infrared_bands_[cm⁻¹,km/mol]": [[1026, 396], [1232, 275], [2970, 252], [2979, 261], [3012, 314]], "atoms_Å": "Si 0.000 0.000 0.000; C 0.754 -2.649 -0.191; N 0.466 -1.519 0.655; C 0.353 -1.878 2.044; H -0.041 -3.408 -0.154; H 0.865 -2.330 -1.227; H 1.687 -3.140 0.116; H 0.160 -0.996 2.655; H 1.279 -2.344 2.406; H -0.460 -2.599 2.222; C 0.013 -0.059 -2.803; N 0.688 0.187 -1.558; C 2.112 0.339 -1.697; H 0.198 0.756 -3.515; H -1.061 -0.127 -2.641; H 0.352 -0.990 -3.284; H 2.572 0.570 -0.735; H 2.356 1.158 -2.385; H 2.594 -0.570 -2.086; C 1.757 1.091 1.871; N 0.516 1.167 1.145; C -0.053 2.492 1.154; H 2.188 0.093 1.794; H 1.608 1.315 2.936; H 2.497 1.810 1.492; H -0.295 2.809 2.177; H -0.969 2.517 0.567; H 0.639 3.237 0.735; C -2.810 0.090 1.782; C -2.789 -0.241 0.297; C -3.923 0.480 -0.414; C -2.906 -1.743 0.079; O -1.593 0.235 -0.304; H -2.698 1.164 1.935; H -3.755 -0.226 2.229; H -2.000 -0.417 2.308; H -3.825 1.559 -0.280; H -4.891 0.167 -0.020; H -3.895 0.264 -1.483; H -2.853 -1.973 -0.987; H -3.857 -2.116 0.466; H -2.098 -2.272 0.585"}}, {"species": "Si(NMe2)3(OH)", "name": "tris(dimethylamino)(hydroxy)silane", "formula": "C6H19N3OSi", "spin": "singlet", "starts_relaxed": {"by the learned potential": 32, "by DFT, until clearly higher": 2}, "in_PBE0-D3(BJ)": {"bonds_to_the_centre": [{"ligand": "NMe2", "count": 3, "distances_Å": {"Si–N": 1.712}, "bond_order": 0.82, "relaxed_force_constant_N_per_m": 428, "ligand's_intrinsic_charge_e": -0.37}, {"ligand": "OH", "count": 1, "distances_Å": {"Si–O": 1.655}, "bond_order": 0.75, "relaxed_force_constant_N_per_m": 435, "ligand's_intrinsic_charge_e": -0.47}], "angles_degrees": {"N–Si–N": [106, 112, 114], "N–Si–O": [103, 109, 114]}, "centre's_charge_e": {"intrinsic": 1.57, "Bader": 3.18}, "dipole_moment_D": 1.22, "highest_filled_level_eV": -5.99, "orbital_gap_eV": 5.7, "zero_point_energy_kJ_per_mol": 692.0, "entropy_at_298_K_J_per_mol_K": 524, "strongest_harmonic_infrared_bands_[cm⁻¹,km/mol]": [[853, 273], [1028, 422], [2972, 330], [2981, 272], [3015, 303]], "atoms_Å": "Si 0.000 0.000 0.000; C -0.014 -1.964 1.916; N -0.373 -0.615 1.554; C -0.716 0.203 2.687; H -0.842 -2.465 2.434; H 0.228 -2.546 1.027; H 0.856 -1.990 2.588; H -0.939 1.221 2.368; H 0.101 0.248 3.422; H -1.597 -0.193 3.209; C -0.575 2.556 -0.917; N -1.005 1.373 -0.218; C -2.427 1.328 0.008; H -1.030 2.639 -1.914; H 0.508 2.550 -1.041; H -0.846 3.462 -0.358; H -2.698 0.423 0.553; H -2.996 1.345 -0.933; H -2.762 2.188 0.603; C 2.335 0.350 -1.479; N 1.649 0.388 -0.214; C 2.390 1.050 0.827; H 1.742 -0.191 -2.214; H 3.302 -0.160 -1.382; H 2.538 1.359 -1.871; H 3.368 0.575 0.976; H 1.850 1.001 1.774; H 2.573 2.111 0.600; O -0.245 -1.196 -1.117; H -1.152 -1.335 -1.383"}}, {"species": "Me2C=CH2", "name": "isobutene", "formula": "C4H8", "smiles": "C=C(C)C", "spin": "singlet"}], "run_times": ["search over shapes, conformers and spins, with the learned potential OrbMol-v2, 3 runs (12 to 42 atoms): 18 to 585 s each on 4 vCPUs (AMD EPYC, Intel Xeon).", "PBE0-D3(BJ) relaxations and vibrations, in the DFT code, 2 runs (30 to 42 atoms): 81 to 385 s each on 16 vCPUs (AMD EPYC).", "single points in four functionals, with PBE0's charges and bond orders, in the DFT code, 3 runs (30 to 42 atoms): 73 to 304 s each on 16 vCPUs (AMD EPYC).", "PBE0-D3(BJ) relaxations and vibrations, in the DFT code (12 atoms): 16 s on 4 vCPUs (AMD EPYC).", "single points in four functionals, with PBE0's charges and bond orders, in the DFT code (12 atoms): 53 s on 4 vCPUs (AMD EPYC).", "CCSD(T) in a triple-zeta basis, and MP2 in a quadruple-zeta one, in the DFT code, 3 runs (30 to 42 atoms): 38 to 121 s each on one H200.", "CCSD(T) in a triple-zeta basis, and MP2 in a quadruple-zeta one, in the DFT code (12 atoms): 16 s on 8 vCPUs (AMD EPYC).", "search for the saddle point, with the learned potential OrbMol-v2 (42 atoms): 1,555 s on 4 vCPUs (AMD EPYC).", "PBE0-D3(BJ) saddle search and vibrations, in the DFT code (42 atoms): 315 s on 16 vCPUs (AMD EPYC)."]}